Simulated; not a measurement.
{"formula": "SrCaLaSbO6", "space_group": "Pc", "property": "elastic stiffness", "method": {"name": "r²SCAN, from the stresses under strains of about 1% with the atoms relaxed, at 0 K", "program": "dft", "known_error": "In our tests of r²SCAN on semiconductors and insulators without moments, the bulk modulus was typically 6% from the measured one (167 crystals), and the shear modulus 4%, mostly too high (57)."}, "notes": ["The constants are the independent ones, in Voigt's notation, with x along a and y in the plane of a and b.", "The first three moduli are a polycrystal's, as Hill's means of Reuss's and Voigt's bounds, and they give the sound speeds and the Debye temperature. The hydrostatic bulk modulus is a single crystal's, in the limit of zero pressure. The minimum conductivity is Cahill's estimate of what vibrations alone would carry in the same solid fully disordered, at high temperature, and isn't the crystal's.", "An elastically stable crystal can still have unstable vibrations.", "The values leave out spin–orbit coupling.", "The remaining notes are on the crystal's structure and ground state.", "The gap in r²SCAN is typically 20 to 30% too narrow, by our tests."], "values": {"bulk_modulus_GPa": 132, "shear_modulus_GPa": 65.9, "young_modulus_GPa": 169, "poisson_ratio": 0.29, "elastically_stable": true, "elastic_constants_GPa": {"C11": 219, "C12": 105, "C13": 86.7, "C22": 208, "C23": 77.9, "C33": 223, "C44": 73.4, "C55": 63.3, "C66": 70.7, "C15": -1.1, "C25": 10.9, "C35": -14.1, "C46": 5.8}, "density_g_per_cm3": 5.7, "hydrostatic_bulk_modulus_GPa": 132, "bulk_modulus_bounds_GPa": [132, 132], "shear_modulus_bounds_GPa": [64.9, 66.9], "universal_anisotropy_index": 0.16, "bulk_over_shear_modulus": 2.0, "young_moduli_along_x_y_z_GPa": [155, 148, 176], "linear_compressibilities_along_x_y_z_per_TPa": [2.22, 2.67, 2.7], "longitudinal_sound_speed_km_per_s": 6.21, "transverse_sound_speed_km_per_s": 3.4, "mean_sound_speed_km_per_s": 3.79, "debye_temperature_K": 467, "minimum_lattice_thermal_conductivity_W_per_m_K": 1.2}, "structure": {"cell": {"a": 5.767, "b": 5.931, "c": 10.051, "beta": 124.88}, "sites": [["Sr", "2a", 0, 0.2077, 0], ["Ca", "2a", 0.2615, 0.2449, 0.7501], ["La", "2a", 0.5228, 0.3019, 0.4978], ["Sb", "2a", 0.7616, 0.2488, 0.2505], ["O", "2a", 0.0984, 0.2163, 0.4804], ["O", "2a", 0.4425, 0.291, 0.0194], ["O", "2a", 0.5315, 0.0674, 0.3018], ["O", "2a", 0.6254, 0.481, 0.8066], ["O", "2a", 0.878, 0.0326, 0.6934], ["O", "2a", 0.9918, 0.4433, 0.2071]], "relaxed_in": "r²SCAN", "starting_structure": "a calculated one from the Alexandria database"}, "ground_state": {"method": "r²SCAN", "program": "dft", "energy_above_hull_meV_per_atom": 0, "magnetic_order": "none"}, "run_times": {"this_property": ["r²SCAN relaxation in a fixed cell for the elastic constants, 9 runs (20 atoms, 72 k-points): from 14 s (1 step) to 47 s (5 steps) on 16 vCPUs (AMD EPYC), summing to 4.9 min."]}}